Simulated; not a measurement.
{"formula": "Sc8CO4N3", "space_group": "R-3m", "property": "electric field gradients and quadrupole couplings", "method": {"name": "r²SCAN", "program": "dft", "known_error": "In our tests on 74 crystals, 83 quadrupole couplings of various elements lay typically 10% from the measured ones, and within 25% four times in five, though small ones can be far off."}, "notes": ["The gradients are for atoms at rest. Vzz is the tensor's principal value of largest size. A coupling is the size of eQVzz/h, for the isotope's tabulated quadrupole moment Q (Stone, IAEA, INDC(NDS)-0833, 2021). A site's number counts its element's sites in the structure's order."], "caution": "Some of these results are doubtful; see the notes after them.", "values": {"sites": {"Sc1": {"Vzz_1e21_V_per_m2": 0.4, "asymmetry": 0.0, "Vzz_axis": "along c", "isotope": "45Sc", "quadrupole_coupling_size_MHz": 2.15, "highest_NQR_line_MHz": 0.46}, "Sc2": {"Vzz_1e21_V_per_m2": -1.76, "asymmetry": 0.24, "Vzz_axis": "along its bonds to C and O", "isotope": "45Sc", "quadrupole_coupling_size_MHz": 9.36, "highest_NQR_line_MHz": 1.99}, "C": {"Vzz_1e21_V_per_m2": 0.19, "asymmetry": 0.0}, "O1": {"Vzz_1e21_V_per_m2": -0.68, "asymmetry": 0.0, "isotope": "17O", "quadrupole_coupling_size_MHz": 0.42, "highest_NQR_line_MHz": 0.126}, "O2": {"Vzz_1e21_V_per_m2": -1.03, "asymmetry": 0.02, "isotope": "17O", "quadrupole_coupling_size_MHz": 0.639, "highest_NQR_line_MHz": 0.192}, "N": {"Vzz_1e21_V_per_m2": 0.56, "asymmetry": 0.76, "isotope": "14N", "quadrupole_coupling_size_MHz": 0.279, "highest_NQR_line_MHz": 0.262}}}, "structure": {"cell": {"a": 6.351, "c": 15.585}, "sites": [["Sc", "6c", 0, 0, 0.254], ["Sc", "18h", 0.1662, 0.8338, 0.0799], ["C", "3a", 0, 0, 0], ["O", "3b", 0, 0, 0.5], ["O", "9d", 0.5, 0, 0.5], ["N", "9e", 0.5, 0, 0]], "relaxed_in": "r²SCAN", "starting_structure": "a guess, made by putting other elements into another crystal's structure, and relaxing or resizing it with learned potentials"}, "ground_state": {"method": "r²SCAN", "program": "dft", "energy_above_hull_meV_per_atom": 1, "magnetic_order": "none"}, "notes_on_the_results": {"notes": ["At C, O1, O2 and N, a coarser mesh of k-points may change the gradient by up to a quarter, or by 0.04 × 10²¹ V/m² where it is small."]}, "run_times": {"this_property": ["r²SCAN single point with electric field gradients, 2 runs (16 atoms): 7 s (8×8×8 k-mesh) and 9 s (1,024 k-points) on 16 vCPUs (AMD EPYC)."]}}